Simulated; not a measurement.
{"formula": "Co(NO3)2·2H2O", "space_group": "P2_1/c", "property": "electric field gradients and quadrupole couplings", "method": {"name": "r²SCAN+U+rVV10 (U = 2.3 eV on Co)", "program": "dft", "known_error": "In our tests on 74 crystals, none a known magnet or with a U, 83 quadrupole couplings lay typically 10% from the measured ones, but small ones can be far off, and in four salts with nearly degenerate d orbitals Fe's Mössbauer splittings were mostly 1.6 to 3 times too large."}, "notes": ["The gradients are for atoms at rest. Vzz is the tensor's principal value of largest size. A coupling is the size of eQVzz/h, for the isotope's tabulated quadrupole moment Q (Stone, IAEA, INDC(NDS)-0833, 2021). A site's number counts its element's sites in the structure's order.", "The gradients are those of the magnetic state, whose order, uneven filling of the orbitals or slight distortion can give a site a gradient or an asymmetry that the structure's symmetry forbids. Where it makes a site's atoms differ, the largest is given. An NQR line leaves out the hyperfine field of that order, which would split it.", "Our tests had no ²H, and no ¹⁴N in a molecule. Where water or a CH₃, NH₃ or NH₄ group turns, a measured coupling is an average, and can be far smaller.", "The remaining notes are on the crystal's structure and ground state.", "In our tests on oxides, the gap in r²SCAN with a U missed measured ones by 0.5 eV on average, and was about as often too wide as too narrow.", "r²SCAN+U+rVV10 can choose the wrong magnetic order, or give one to a crystal that really has none."], "caution": "Some of these results are doubtful; see the notes after them.", "values": {"sites": {"Co": {"Vzz_1e21_V_per_m2": 10.0, "asymmetry": 0.74, "Vzz_axis": "at 59° to its shortest bond (to O)", "isotope": "59Co", "quadrupole_coupling_size_MHz": 102, "highest_NQR_line_MHz": 20.5}, "N": {"Vzz_1e21_V_per_m2": -0.78, "asymmetry": 0.85, "isotope": "14N", "quadrupole_coupling_size_MHz": 0.387, "highest_NQR_line_MHz": 0.373}, "H1": {"Vzz_1e21_V_per_m2": 3.57, "asymmetry": 0.11, "isotope": "2H", "quadrupole_coupling_size_MHz": 0.247, "highest_NQR_line_MHz": 0.192}, "H2": {"Vzz_1e21_V_per_m2": 3.88, "asymmetry": 0.09, "isotope": "2H", "quadrupole_coupling_size_MHz": 0.268, "highest_NQR_line_MHz": 0.207}, "O1": {"Vzz_1e21_V_per_m2": 22.3, "asymmetry": 0.54, "isotope": "17O", "quadrupole_coupling_size_MHz": 13.8, "highest_NQR_line_MHz": 3.94}, "O2": {"Vzz_1e21_V_per_m2": 21.8, "asymmetry": 0.65, "isotope": "17O", "quadrupole_coupling_size_MHz": 13.5, "highest_NQR_line_MHz": 3.78}, "O3": {"Vzz_1e21_V_per_m2": -20.5, "asymmetry": 0.97, "isotope": "17O", "quadrupole_coupling_size_MHz": 12.7, "highest_NQR_line_MHz": 3.38}, "O4": {"Vzz_1e21_V_per_m2": -13.1, "asymmetry": 0.76, "isotope": "17O", "quadrupole_coupling_size_MHz": 8.1, "highest_NQR_line_MHz": 2.23}}}, "structure": {"cell": {"a": 5.59, "b": 8.491, "c": 7.953, "beta": 132.28}, "sites": [["Co", "2a", 0, 0, 0], ["N", "4e", 0.0843, 0.1999, 0.3475], ["H", "4e", 0.3705, -0.0128, 0.7788], ["H", "4e", 0.4648, 0.6112, 0.1677], ["O", "4e", 0.0418, 0.5728, 0.267], ["O", "4e", 0.0493, 0.7387, 0.5894], ["O", "4e", 0.3232, 0.242, 0.8939], ["O", "4e", 0.4909, 0.0119, 0.2552]], "relaxed_in": "r²SCAN+U+rVV10 (U = 2.3 eV on Co)", "starting_structure": "a calculated one from the Materials Project"}, "ground_state": {"method": "r²SCAN+U+rVV10", "program": "dft", "energy_above_hull_meV_per_atom": 0, "magnetic_order": "antiferromagnetic"}, "notes_on_the_results": {"notes": ["By Löwdin's projections, Co's d orbitals hold 7.21 electrons, and dxy + dx²−y² − (dxz + dyz)/2 − dz² is +0.37, with z along the axis of Vzz. These counts move charge from anions to cations, so they compare only between sites with like neighbours, and to about 0.03 electron. A positive imbalance makes Vzz more positive, but uneven p orbitals, which aren't counted, often outweigh it.", "Where the asymmetry is near 1, Vzz's sign and axis say little.", "The remaining notes are on the crystal's structure and ground state.", "The electrons with a U may settle in several states, and this is the lowest that a search found in this cell."]}, "run_times": {"this_property": ["r²SCAN+U+rVV10 single point with electric field gradients (30 atoms, 150 k-points, spin-polarised): 49 s on 16 vCPUs (AMD EPYC).", "r²SCAN+U+rVV10 single point (30 atoms, 150 k-points, spin-polarised): 71 s on 16 vCPUs (AMD EPYC).", "Together these used 32 vCPU-minutes."]}}